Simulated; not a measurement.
{"material": "amorphous In₆₃Sn₃₇ oxide", "family": "amorphous oxide semiconductors", "design": {"base": "Sn", "second": "In", "second_percent": 63, "third": null, "third_percent": 0, "fourth": null, "fourth_percent": 0}, "nominal_atomic_percent": {"In": 23.46, "O": 62.76, "Sn": 13.78}, "method": "One cell of this glass, which learned potentials quenched from the melt and DFT then relaxed. One cell's values scatter about the glass's. Springs kept the hot anions from pairing. So fast a quench leaves more disorder than a real glass has, and the composition may really crystallise or unmix. VASP then calculated the cells in r²SCAN+rVV10 at one k-point, without spin. A cell counts as relaxed if no force is over 0.15 eV/Å. A learned potential proposes how the ions follow a strain or a field, and directions in which it slides are pinned. That can leave one cell's modulus a fifth too high. The moduli are Voigt's averages, an upper bound. Neighbours are counted within 1.32 times the cation's usual distance to its three nearest anions, and their means are over the cations. The mean bond length averages each kind of bond's median. The formation energy is from the elements' crystals and molecules, whose runs had their own cutoff and k-meshes, with no correction. The electrons' responses are plain r²SCAN's. ε∞ is from our DFT code, by perturbation theory on a 3×3×3 mesh, with the cells as VASP had relaxed them. The ions' part of κ is VASP's, with Born charges from a finite field at one k-point. The spectrum is VASP's, of independent electrons on a 3×3×3 mesh, with the empty bands raised by HSE06's shift. Tauc's line is fitted where α is 30,000 to 200,000 per cm, and no gap is given where it ends well below the cells' lowest transitions. The index is at 633 nm, from our DFT code's ε∞, with that spectrum's dispersion.", "check_against_measurements": {"summary": "Against measurements on dense films and bulk glasses of oxides and oxynitrides, this method's mean error, and its root-mean-square error in a change, were: density 1% low and 5% (45 cases); Young's modulus 18% low and 21% (29 cases); index 1% high and 3% (34 cases); dielectric constant κ 3% low and 37% (76 cases); Tauc gap 13% low and 23% (31 cases, and 1 with no value). Over amorphous materials of all sorts, they were 1% high and 2% for 50 bond lengths, and 1% high and 13% for 53 coordination numbers. No formation energy or thermal conductivity was compared. Those cases had ε∞ from VASP's finite field at one k-point, so the index and κ with our DFT code's ε∞ haven't been compared with measurements.", "properties": {"density": {"bar": "met", "least_change_taken_as_resolved": "12%"}, "Young's modulus": {"bar": "missed, with an error in a change of 21% (23% among films), against a bar of 11% and 64% for predicting no change", "least_change_taken_as_resolved": "26%"}, "refractive index": {"bar": "missed, with an error in a change of 4.1% among films, against a bar of 3.5% and 19% for predicting no change", "least_change_taken_as_resolved": "7%"}, "dielectric constant κ": {"bar": "missed, with an error in a change of 37% (45% among films), against a bar of 15% and 90% for predicting no change", "least_change_taken_as_resolved": "57%"}, "mean bond length": {"bar": "missed, with an error in a change of 2.7% among films, against a bar of 2% and 22% for predicting no change", "least_change_taken_as_resolved": "4%"}, "mean coordination number": {"bar": "missed, with an error in a change of 13% (15% among films), against a bar of 10% and 69% for predicting no change", "least_change_taken_as_resolved": "17%"}}}, "atoms_in_the_cell": {"In": 24, "O": 64, "Sn": 14}, "density_g_per_cm3": 6.917, "youngs_modulus_gpa": 125.012, "mean_coordination": 5.789, "mean_bond_length_angstrom": 2.126, "formation_energy_ev_per_atom": -1.791, "static_dielectric_constant": 16.48, "refractive_index": 2.19, "bulk_modulus_gpa": 121.344, "shear_modulus_gpa": 47.057, "electronic_dielectric_constant": 4.525, "hse06_gap_between_levels_at_gamma_ev": 1.762, "failures": [], "structure_from_the_learned_potential": {"cubic_cell_side_angstrom": 10.945, "positions_angstrom": {"In": [[6.713, 2.786, 8.923], [7.556, 10.236, 10.54], [5.033, 4.795, 0.837], [8.988, 9.856, 3.704], [3.819, 9.59, 1.196], [10.87, 9.618, 6.364], [1.923, 1.696, 8.059], [1.021, 4.098, 2.876], [9.643, 3.917, 7.131], [2.575, 2.204, 0.296], [7.693, 8.305, 7.229], [5.055, 10.889, 8.715], [2.112, 6.158, 0.125], [1.459, 5.156, 5.754], [0.5, 10.17, 0.443], [3.915, 6.266, 3.556], [0.835, 7.841, 3.258], [5.941, 1.493, 1.321], [10.573, 4.114, 10.477], [6.321, 5.099, 5.788], [3.606, 2.611, 4.8], [7.337, 2.398, 4.37], [10.62, 1.638, 5.173], [9.432, 6.387, 4.948]], "O": [[10.252, 9.048, 1.973], [3.268, 7.895, 10.739], [1.034, 1.179, 9.995], [8.709, 10.133, 5.931], [0.236, 0.792, 1.821], [0.114, 0.673, 7.299], [3.997, 5.556, 9.815], [10.249, 8.326, 4.666], [3.095, 10.857, 8.05], [9.247, 7.046, 9.87], [4.067, 8.295, 8.205], [0.283, 5.785, 4.001], [0.777, 5.63, 9.541], [4.836, 6.447, 5.394], [8.362, 4.381, 8.628], [5.441, 9.425, 10.391], [2.784, 3.147, 6.724], [9.653, 10.476, 10.191], [4.761, 9.21, 5.784], [9.117, 1.06, 3.72], [2.76, 4.51, 4.161], [5.823, 1.48, 7.474], [8.138, 4.543, 4.554], [7.393, 2.839, 2.281], [0.524, 10.719, 4.657], [0.715, 8.445, 9.891], [8.296, 1.389, 8.512], [6.637, 7.021, 8.671], [10.6, 5.922, 6.87], [9.925, 3.555, 2.502], [0.495, 6.697, 1.408], [2.022, 9.382, 2.442], [1.354, 3.905, 0.78], [9.717, 8.497, 7.673], [5.662, 4.331, 7.665], [6.112, 1.066, 10.217], [4.74, 8.123, 2.667], [7.728, 6.665, 6.059], [4.433, 2.899, 1.252], [1.497, 2.23, 3.886], [2.781, 5.911, 7.195], [6.531, 0.547, 4.95], [9.455, 2.41, 10.842], [0.05, 3.576, 5.654], [5.539, 3.402, 4.758], [3.025, 0.796, 1.677], [3.266, 2.818, 9.329], [7.876, 0.399, 1.376], [8.647, 6.728, 2.76], [7.09, 8.962, 3.712], [3.607, 0.517, 4.387], [10.902, 3.072, 8.582], [6.142, 6.63, 0.317], [6.956, 9.98, 8.153], [6.555, 4.115, 10.508], [5.372, 10.637, 2.212], [3.342, 5.661, 1.703], [8.895, 5.273, 0.604], [2.524, 10.31, 10.668], [1.557, 8.437, 7.281], [7.854, 8.459, 0.83], [2.38, 7.339, 4.685], [8.584, 2.238, 6.083], [6.235, 5.592, 2.636]], "Sn": [[8.18, 4.715, 2.496], [3.512, 7.731, 6.315], [10.123, 1.238, 9.22], [7.622, 5.736, 9.907], [5.014, 7.479, 9.799], [1.864, 0.348, 3.212], [2.398, 9.189, 9.045], [9.358, 1.696, 1.776], [5.291, 10.13, 4.14], [3.74, 4.385, 8.148], [7.52, 0.564, 6.799], [9.598, 7.383, 0.952], [6.661, 7.614, 2.247], [10.842, 7.143, 8.533]]}}, "structure_relaxed_by_dft": {"cubic_cell_side_angstrom": 10.932, "positions_angstrom": {"In": [[6.696, 2.777, 8.924], [7.544, 10.226, 10.529], [5.031, 4.785, 0.846], [8.978, 9.848, 3.691], [3.818, 9.584, 1.193], [10.847, 9.606, 6.356], [1.913, 1.697, 8.046], [1.035, 4.101, 2.865], [9.614, 3.905, 7.111], [2.575, 2.193, 0.297], [7.659, 8.298, 7.212], [5.03, 10.872, 8.707], [2.114, 6.135, 0.124], [1.459, 5.125, 5.756], [0.506, 10.174, 0.437], [3.931, 6.258, 3.556], [0.843, 7.831, 3.251], [5.93, 1.49, 1.329], [10.558, 4.116, 10.464], [6.327, 5.089, 5.791], [3.599, 2.608, 4.788], [7.323, 2.391, 4.363], [10.609, 1.63, 5.168], [9.432, 6.386, 4.947]], "O": [[10.244, 9.042, 1.961], [3.248, 7.885, 10.725], [1.023, 1.18, 9.987], [8.694, 10.123, 5.923], [0.238, 0.798, 1.819], [0.106, 0.665, 7.291], [3.995, 5.543, 9.808], [10.239, 8.323, 4.656], [3.074, 10.845, 8.015], [9.246, 7.02, 9.846], [4.062, 8.291, 8.2], [0.295, 5.781, 3.998], [0.78, 5.625, 9.52], [4.833, 6.43, 5.41], [8.331, 4.376, 8.601], [5.432, 9.409, 10.396], [2.77, 3.157, 6.711], [9.638, 10.46, 10.174], [4.784, 9.186, 5.801], [9.11, 1.063, 3.715], [2.77, 4.51, 4.159], [5.803, 1.475, 7.466], [8.147, 4.53, 4.557], [7.384, 2.847, 2.276], [0.53, 10.701, 4.652], [0.702, 8.446, 9.879], [8.277, 1.388, 8.502], [6.618, 7.007, 8.658], [10.582, 5.903, 6.859], [9.924, 3.563, 2.486], [0.496, 6.677, 1.403], [2.016, 9.372, 2.426], [1.36, 3.904, 0.767], [9.689, 8.472, 7.65], [5.654, 4.317, 7.661], [6.086, 1.065, 10.211], [4.737, 8.123, 2.67], [7.714, 6.662, 6.041], [4.422, 2.895, 1.26], [1.505, 2.231, 3.875], [2.771, 5.91, 7.199], [6.522, 0.542, 4.941], [9.435, 2.413, 10.824], [0.042, 3.566, 5.638], [5.529, 3.399, 4.758], [3.029, 0.788, 1.678], [3.266, 2.805, 9.314], [7.871, 0.398, 1.378], [8.649, 6.729, 2.754], [7.088, 8.944, 3.713], [3.605, 0.503, 4.389], [10.885, 3.072, 8.567], [6.134, 6.623, 0.326], [6.937, 9.965, 8.156], [6.553, 4.103, 10.508], [5.38, 10.619, 2.213], [3.341, 5.656, 1.707], [8.874, 5.269, 0.603], [2.545, 10.318, 10.634], [1.541, 8.414, 7.275], [7.849, 8.451, 0.817], [2.399, 7.36, 4.669], [8.562, 2.234, 6.081], [6.232, 5.595, 2.657]], "Sn": [[8.18, 4.717, 2.5], [3.509, 7.716, 6.313], [10.1, 1.24, 9.209], [7.609, 5.726, 9.89], [5.003, 7.47, 9.796], [1.865, 0.346, 3.211], [2.389, 9.179, 9.029], [9.347, 1.703, 1.772], [5.285, 10.104, 4.143], [3.735, 4.379, 8.14], [7.502, 0.561, 6.794], [9.597, 7.38, 0.938], [6.658, 7.613, 2.238], [10.837, 7.136, 8.507]]}}, "run_times": ["r²SCAN response to a field in our DFT code, 4 runs (102 atoms): 29 to 33 s each on one H100."]}